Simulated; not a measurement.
{"formula": "Cs6H3IBr2", "space_group": "C2/m", "property": "electric field gradients and quadrupole couplings", "method": {"name": "r²SCAN+rVV10", "program": "dft", "known_error": "In our tests on 74 crystals, 83 quadrupole couplings of various elements lay typically 10% from the measured ones, and within 25% four times in five, though small ones can be far off."}, "notes": ["The gradients are for atoms at rest. Vzz is the tensor's principal value of largest size. A coupling is the size of eQVzz/h, for the isotope's tabulated quadrupole moment Q (Stone, IAEA, INDC(NDS)-0833, 2021). A site's number counts its element's sites in the structure's order.", "Spin–orbit coupling is left out, which can move the gradients at and beside I. In our tests it moved some heavy elements' by next to nothing, and Bi's in Bi₂Se₃ by over half.", "Our tests had no ²H.", "The remaining notes are on the crystal's structure and ground state.", "The gap in r²SCAN+rVV10 is typically 20 to 30% too narrow, by our tests."], "caution": "Some of these results are doubtful; see the notes after them.", "structure": {"cell": {"a": 21.213, "b": 4.82, "c": 9.76, "beta": 104.16}, "sites": [["Cs", "4i", 0.1596, 0, 0.1006], ["Cs", "4i", 0.1794, 0, 0.5681], ["Cs", "4i", 0.4919, 0, 0.7851], ["H", "2a", 0, 0, 0], ["H", "4i", 0.3337, 0, 0.6705], ["I", "2c", 0, 0, 0.5], ["Br", "4i", 0.3334, 0, 0.1666]], "relaxed_in": "r²SCAN+rVV10", "starting_structure": "a calculated one from the Alexandria database"}, "values": {"sites": {"Cs1": {"Vzz_1e21_V_per_m2": 0.65, "asymmetry": 0.08, "isotope": "133Cs", "quadrupole_coupling_size_MHz": 0.054, "highest_NQR_line_MHz": 0.012}, "Cs2": {"Vzz_1e21_V_per_m2": -2.43, "asymmetry": 0.01, "isotope": "133Cs", "quadrupole_coupling_size_MHz": 0.202, "highest_NQR_line_MHz": 0.043}, "Cs3": {"Vzz_1e21_V_per_m2": -1.97, "asymmetry": 0.59, "isotope": "133Cs", "quadrupole_coupling_size_MHz": 0.164, "highest_NQR_line_MHz": 0.034}, "H1": {"Vzz_1e21_V_per_m2": 0.028, "asymmetry": 0.96, "isotope": "2H", "quadrupole_coupling_size_MHz": 0.002, "highest_NQR_line_MHz": 0.0019}, "H2": {"Vzz_1e21_V_per_m2": -0.022, "asymmetry": 0.79, "isotope": "2H", "quadrupole_coupling_size_MHz": 0.0015, "highest_NQR_line_MHz": 0.0014}, "I": {"Vzz_1e21_V_per_m2": 3.57, "asymmetry": 0.37, "isotope": "127I", "quadrupole_coupling_size_MHz": 59.4, "highest_NQR_line_MHz": 17.4}, "Br": {"Vzz_1e21_V_per_m2": 2.18, "asymmetry": 0.15, "Vzz_axis": "at 49° to its shortest bond (to Cs)", "isotope": "79Br", "quadrupole_coupling_size_MHz": 16.3, "highest_NQR_line_MHz": 8.18}}}, "ground_state": {"method": "r²SCAN+rVV10", "program": "dft", "energy_above_hull_meV_per_atom": 49, "magnetic_order": "none"}, "notes_on_the_results": {"notes": ["By Löwdin's projections, Br's p orbital along the axis of Vzz holds 1.79 electrons, and the two across it 1.82 each on average. These counts move charge from anions to cations, so they compare only between sites with like neighbours, and to about 0.03 electron. In our tests an imbalance of under 0.2 electron followed the gradient poorly.", "Where the asymmetry is near 1, Vzz's sign and axis say little."]}, "run_times": {"this_property": ["r²SCAN+rVV10 single point with electric field gradients (12 atoms, 96 k-points): 15 s on 16 vCPUs (Intel Xeon).", "r²SCAN+rVV10 single point (12 atoms, 96 k-points): 20 s on 16 vCPUs (Intel Xeon).", "Together these used 9.3 vCPU-minutes."]}}